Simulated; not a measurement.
{"formula": "Nb3Al", "space_group": "Pm-3n", "property": "relaxed structure and ground state", "method": {"name": "vdW-DF-cx", "program": "VASP 6.6.1", "in_general": "The crystal is relaxed with density functional theory in VASP, a plane-wave PAW code, using vdW-DF-cx, a nonlocal van der Waals functional, with spin. DFT starts from a learned potential's guess (PET-MAD or PET-OMat) where that lies near the starting structure, and from the starting structure too where the guess goes far. A few collinear magnetic orders are tried wherever a moment survives, and the relaxation keeps the starting symmetry unless such an order lowers it. All this is at 0 K, for perfectly ordered crystals, without zero-point energy, spin–orbit coupling or a Hubbard U. VASP gives the energies, forces and stresses, and our own optimiser moves the atoms and the cell, with the stress corrected for the finite cutoff."}, "values": {"volume_Å3_per_atom": 17.1, "density_g_per_cm3": 7.42, "formation_energy_eV_per_atom": -0.17, "band_gap_eV": 0.0, "magnetic_order": "none"}, "structure": {"cell": {"a": 5.152}, "sites": [["Nb", "6c", 0.25, 0, 0.5], ["Al", "2a", 0, 0, 0]], "relaxed_in": "vdW-DF-cx", "starting_structure": "a calculated one from the Materials Project", "before_relaxation": {"space_group": "Pm-3n", "cell": {"a": 5.207}, "sites": [["Nb", "6c", 0.25, 0, 0.5], ["Al", "2a", 0, 0, 0]]}}, "notes_on_the_results": {"notes": ["Relaxed Nb₃Al: space group Pm-3n, 8 atoms in the primitive cell, 17.10 Å³ per atom, 7.42 g/cm³", "Neighbours: Nb has 10 Nb (2 at 2.58 and 8 at 3.16 Å) and 4 Al at 2.88 Å. Al has 12 Nb at 2.88 Å [icosahedron].", "Formation energy: −0.170 eV per atom, from bcc Nb (space group Im-3m) and fcc Al (space group Fm-3m).", "Magnetism: no moments. No lower state came from starting with parallel or opposed spins.", "Band gap (vdW-DF-cx): none, so it is a metal. The density of states at the Fermi level, averaged over about 0.1 eV, is 1.63 per eV per atom."]}, "run_times": {"this_calculation": ["VASP, vdW-DF-cx single point, 6 runs (8 atoms): from 29 s (32 k-points, spin-polarised, light settings) to 1.9 min (256 k-points, spin-polarised, light settings) on 16 vCPUs (AMD EPYC), summing to 5.9 min.", "VASP, vdW-DF-cx single point, 3 runs (16 atoms, 128 k-points, spin-polarised, light settings): 3.2 to 10 min each on 32 vCPUs (AMD EPYC), summing to 17 min.", "The learned potential PET-OMat, finite-difference Hessian to precondition DFT's relaxation (8 atoms): 11 s on 4 vCPUs (AMD EPYC).", "VASP, vdW-DF-cx relaxation (8 atoms, 128 k-points, 4 steps): 3.0 min on 16 vCPUs (AMD EPYC).", "VASP, vdW-DF-cx single point with band energies (8 atoms, 500 k-points, bands at 44 k-points): 64 s on 16 vCPUs (Intel Xeon).", "Together these used 12 vCPU-hours."]}}